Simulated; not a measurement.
{"formula": "Sc6AsP3S2", "space_group": "C2/m", "property": "Bader charges", "method": {"name": "r²SCAN, with Bader's analysis of the density", "program": "our DFT code", "known_error": "In our tests on over 100 crystals, our DFT code's and VASP's mean charges of an element differed by 0.01 e in the median, and by about 0.3 e at most, in perchlorates, where our DFT code's match a calculation with all the electrons."}, "notes": ["A Bader charge is not an oxidation state: in a salt it's usually smaller, and in an alloy it also counts how the atoms share the space.", "Our own script averages the atoms' charges, and gives any maximum of the density on a bond between two like atoms of a non-metal or metalloid to those atoms.", "Electrons between the atoms, as in an electride, count as an atom's unless the density has a maximum there."], "values": {"mean_charges_e": {"Sc": 1.69, "As": -1.7, "P": -1.83, "S": -1.49}, "mean_basin_volumes_Å3": {"Sc": 10.7, "As": 28.6, "P": 26.9, "S": 25.8}}, "structure": {"cell": {"a": 16.389, "b": 3.752, "c": 7.523, "beta": 103.48}, "sites": [["Sc", "4i", 0.1646, 0, 0.5891], ["Sc", "4i", 0.169, 0, 0.0787], ["Sc", "4i", 0.4987, 0, 0.2549], ["As", "2a", 0, 0, 0], ["P", "2c", 0, 0, 0.5], ["P", "4i", 0.3329, 0, 0.1675], ["S", "4i", 0.3318, 0, 0.6638]], "relaxed_in": "r²SCAN", "starting_structure": "a calculated one from the Alexandria database"}, "ground_state": {"method": "r²SCAN", "program": "our DFT code", "energy_above_hull_meV_per_atom": 5, "magnetic_order": "none"}, "run_times": {"this_property": ["Our DFT code, r²SCAN single point with Bader charges (12 atoms, 450 k-points): 17 s on 16 vCPUs (AMD EPYC)."]}}